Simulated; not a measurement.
{"formula": "Sr2TmSbO6", "space_group": "P2_1/c", "property": "band gap under pressure", "method": {"name": "r²SCAN, from cells of slightly less and more volume with the shape and atoms relaxed, at 0 K", "program": "our DFT code", "known_error": "In our tests of r²SCAN on nine mostly stiff crystals without moments, the gap's dE/d ln V was on average 1.0 eV from the measured one and its dE/dP 7 meV per GPa, though a soft crystal's error per GPa can be many times that; none of those tests used our PAW files with 4f in the core."}, "notes": ["With 4f held in the core, the band edges are those of the other electrons, and the real crystal may have a 4f level between them.", "The slopes leave out spin–orbit coupling, which can change them.", "The remaining notes are on the crystal's structure and ground state.", "Tm is calculated as trivalent, with its 4f electrons held in the core, so their moment and levels are left out. Its PAW file is pslibrary's, regenerated with an added f projector that was set by agreement with VASP.", "Tm's empty 4f level may really lie below the conduction band, and narrow the gap.", "The gap in r²SCAN is usually too narrow, unless a real 4f level lies inside it.", "The ground state's values with spin–orbit coupling are our DFT code's without it, plus the changes that VASP finds in r²SCAN, since our DFT code can't add it with our PAW files that hold 4f electrons in the core."], "caution": "The crystal's structure or ground state is in some doubt; see the notes after the results.", "values": {"gap_slope_with_pressure_meV_per_GPa": 68.2, "gap_slope_with_log_volume_eV": -10.4, "least_direct_gap_slope_with_log_volume_eV": -10.7, "hydrostatic_bulk_modulus_GPa": 152}, "structure": {"cell": {"a": 5.784, "b": 5.813, "c": 10.011, "beta": 125.12}, "sites": [["Sr", "4e", 0.2569, 0.0285, 0.7505], ["Tm", "2a", 0, 0, 0], ["Sb", "2d", 0.5, 0, 0.5], ["O", "4e", 0.1926, 0.016, 0.2626], ["O", "4e", 0.2664, 0.7059, 0.0363], ["O", "4e", 0.3343, 0.2286, 0.0377]], "relaxed_in": "r²SCAN", "starting_structure": "a calculated one from the Open Quantum Materials Database"}, "ground_state": {"method": "r²SCAN", "program": "our DFT code", "energy_above_hull_meV_per_atom": 0, "band_gap_eV": 4.7, "band_gap_with_spin_orbit_eV": 4.7, "magnetic_order_without_4f_moments": "none"}, "notes_on_the_results": {"notes": ["With 2% less and more volume (steps of 0.02 in ln V), and the shape and atoms relaxed, the pressure changes by +3.17 and −2.90 GPa, which is a bulk modulus of 152 GPa. Each 1% of volume changes a by 0.31%, b by 0.35% and c by 0.33%, and the angles too.", "The r²SCAN gap changes by +209 meV when squeezed and by −205 meV when stretched, so dE/d ln V is −10.36 eV and dE/dP is 68.2 meV per GPa.", "The least direct gap changes by +217 meV when squeezed and by −212 meV when stretched, so its dE/d ln V is −10.74 eV and its dE/dP is 70.7 meV per GPa.", "The remaining notes are on the crystal's structure and ground state.", "Learned potentials relaxed some other structures of this formula and put them higher, and DFT didn't calculate them, so one may still be lower."]}, "run_times": {"this_property": ["Our DFT code, r²SCAN relaxation in a fixed cell, 7 runs (20 atoms, 150 k-points): from 13 s (1 step) to 48 s (4 steps) on 16 vCPUs (AMD EPYC), summing to 3.2 min.", "Our DFT code, r²SCAN single point with band energies, 3 runs (20 atoms, 36 k-points, bands at 59 k-points): 9 to 13 s each on 16 vCPUs (AMD EPYC), summing to 34 s.", "Together these used 60 vCPU-minutes."]}}